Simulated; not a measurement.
{"material": "amorphous SiO₂/largely crystalline HfO₂ with an oxide layer of Zr", "family": "dipole layers between amorphous silica and largely crystalline hafnia", "design": {"dopant": "Zr", "codopant": null, "share": 50}, "added_cations_1e14_per_cm2": {"Zr": 7.26}, "method": "Learned potentials made this structure. NEP89 quenched the two films, and PET-MAD relaxed them, and then, with every mass set to 25 u, melted the middle of the stack at 5000 K, held it at 3200 K for 4.5 ps, cooled it to 1400 K in 9 ps and then to 100 K, and relaxed it. r²SCAN at 500 eV (PAW, Γ point, dipole correction) then relaxed it for up to 12 steps, towards 0.12 eV/Å. Atoms tagged 0 stayed where the potentials put them, and those tagged 2 moved as one body. The undoped stacks' and crystalline oxides' values were calculated beforehand in the DFT code, with the same PAW files. A threshold shift is the vacuum step of a blank, which is the same stack with a layer of HfO₂, less this stack's.", "check_against_measurements": "This method missed its check: for six elements, differences between mean shifts were 0.32 V off, where 0.25 was allowed and predicting no change gives 0.44. That supports a large change's direction, and not its size. The other quantities are unchecked. No measured shift was compared for Zr.", "limits": "There is no silicon channel, gate metal or fixed charge, and the layer was put at the interface by hand. The potentials have no explicit long-range electrostatics. PET-MAD's energies favour large dipoles more than r²SCAN's do, so it probably exaggerates differences between layers. The slab's free faces can set its gap. The melt's height is fixed by an assumed volume for each oxide, which the added thickness mostly repeats.", "note": "This is one small glass. Its step scatters from glass to glass by 0.6 to 1.2 V, depending on the layer, so only the mean of many is a prediction. A state's shares are as the DFT code divides it among the atoms, and another division would give other shares.", "zero_of_the_shifts": "The blank only adds HfO₂ to HfO₂, which should shift nothing, yet its vacuum step lies 0.26 ± 0.05 V from that of the stack with no layer, for an unknown cause. So the zero of these shifts is unsure by about that much, and those from the blank were mostly more negative than the measured ones. This layer's mean shift is negative from the blank and positive from the stack with no layer, so the calculation doesn't show which way it moves a threshold.", "threshold_shift_of_all_cells_V": {"mean": -0.075, "standard_error": 0.065, "cells": 125, "mean_from_the_stack_with_no_layer": 0.199}, "r2SCAN": {"vacuum_step_hafnia_less_silica_eV": -1.769, "slab_gap_eV": 4.373, "highest_filled_state_shares": {"O": 0.95, "Si": 0.02, "Hf": 0.01, "Zr": 0.02}, "lowest_empty_state_shares": {"O": 0.33, "Si": 0.01, "Hf": 0.03, "Zr": 0.64}, "threshold_shift_V": -0.158, "largest_force_left_eV_per_angstrom": 0.097, "dopants": {"Zr": {"effective_coordination_number": 4.81, "oxygen_bond_angstrom": 2.045, "share_of_its_oxygens_on_Si": 0.38, "share_of_its_oxygens_on_Hf": 0.38}}, "Si_O_Si_bridges": 42, "oxygens_on_one_Si": 12, "O_O_bonds": 0}, "structure_from_the_learned_potentials": {"cell_angstrom": [10.5, 10.5, 29.0], "elements": "O O O O Si O O Si Si Si O O Si O O O O Si Si O O O O O Si Si O Si O O O O O Si Si Si O Si Si Si Si O O O O O O Si O O O O O O O O O O Si Si Si O O Si O O Si O O O Si O O O O O Hf O O Hf O O O O Hf O O O O O O O Hf O Hf O Hf O O Hf O O Hf Hf Hf Hf O Hf Hf O O Hf O O Hf O O O O O O Hf Hf O Hf O O O O O Hf Hf Hf O O Hf O Hf O O Hf O O O O O O O Zr O O O Zr Zr Zr Zr O O O O Zr O Zr O O Zr O O", "tags": "101101000001100010010001011001010111111110001101100101011110111010010001211112222122122111112211122211121112211212122121211121121212222212211222111111111111111111111111", "positions_angstrom": [[7.739, 0.698, 10.009], [8.428, 9.501, 7.306], [1.222, 2.41, 9.51], [7.35, 7.081, 12.155], [6.46, 1.243, 5.83], [1.711, 3.387, 11.842], [7.334, 5.438, 5.547], [0.918, 10.482, 6.344], [5.293, 10.36, 8.074], [8.407, 6.592, 6.005], [3.147, 2.494, 5.913], [5.772, 4.396, 20.106], [6.692, 8.06, 11.051], [2.041, 4.934, 5.883], [6.105, 4.55, 7.796], [6.341, 0.931, 7.422], [5.333, 10.451, 9.685], [0.314, 2.493, 8.157], [7.405, 8.448, 8.002], [2.226, 9.813, 10.09], [0.814, 1.424, 7.066], [8.409, 8.034, 5.175], [5.873, 8.886, 7.613], [4.811, 5.277, 9.95], [0.693, 5.272, 6.751], [6.453, 0.284, 10.83], [3.538, 1.314, 11.19], [3.574, 0.929, 5.958], [9.287, 2.164, 8.55], [5.073, 2.804, 9.734], [3.861, 0.274, 7.434], [3.075, 9.791, 12.851], [2.281, 0.068, 5.446], [0.872, 9.473, 9.208], [6.841, 9.424, 16.897], [0.023, 5.672, 12.1], [3.604, 6.053, 12.196], [1.267, 6.65, 9.516], [9.207, 1.231, 9.863], [8.596, 7.329, 13.195], [2.551, 0.062, 11.53], [7.872, 6.982, 7.497], [10.147, 10.115, 5.395], [5.003, 0.852, 5.16], [6.668, 9.516, 11.767], [0.412, 8.0, 9.655], [0.218, 3.897, 7.416], [4.748, 2.337, 11.256], [1.179, 0.847, 11.877], [9.927, 5.966, 5.98], [1.153, 6.205, 7.978], [5.165, 7.664, 10.772], [7.592, 0.254, 5.169], [0.97, 9.3, 15.002], [3.555, 4.084, 7.924], [7.976, 3.004, 14.247], [2.821, 6.946, 9.824], [4.624, 3.474, 12.418], [0.842, 2.247, 11.123], [6.264, 4.364, 6.165], [4.078, 6.49, 10.718], [10.193, 10.476, 9.636], [0.707, 5.597, 10.626], [4.898, 4.13, 8.837], [9.708, 2.156, 11.106], [6.743, 2.852, 5.715], [3.355, 4.049, 6.298], [0.71, 4.47, 16.264], [0.94, 9.397, 7.548], [4.732, 4.597, 5.609], [8.635, 9.6, 5.697], [7.472, 8.281, 9.631], [4.528, 9.613, 22.025], [0.625, 0.913, 19.954], [0.598, 7.905, 20.051], [6.031, 5.552, 17.866], [10.071, 4.592, 17.906], [7.297, 0.866, 23.784], [1.999, 9.611, 21.819], [0.757, 2.613, 23.407], [7.297, 7.869, 23.796], [6.102, 5.178, 15.069], [7.297, 4.362, 23.791], [4.854, 4.367, 23.833], [4.223, 1.008, 18.402], [4.854, 7.861, 23.836], [4.532, 2.615, 22.02], [7.345, 10.359, 15.714], [8.025, 2.185, 18.046], [8.298, 4.276, 20.074], [3.129, 7.906, 20.122], [9.095, 7.921, 16.498], [6.002, 2.614, 23.413], [9.776, 9.612, 22.028], [4.464, 4.407, 18.571], [5.825, 7.865, 19.407], [6.949, 2.608, 19.739], [4.855, 0.865, 23.836], [7.248, 6.122, 21.836], [6.001, 9.613, 23.417], [9.565, 0.866, 16.332], [8.63, 4.241, 16.354], [9.656, 0.896, 18.492], [0.752, 6.114, 23.409], [1.662, 2.712, 19.708], [1.694, 9.603, 19.745], [9.46, 4.532, 12.47], [3.414, 7.863, 22.304], [5.996, 6.114, 23.417], [0.652, 4.48, 19.726], [0.269, 2.58, 18.092], [8.661, 7.865, 22.318], [3.131, 4.387, 20.159], [7.247, 9.615, 21.831], [7.066, 5.983, 19.673], [4.531, 6.115, 22.017], [10.109, 4.367, 23.838], [3.722, 8.367, 16.016], [2.05, 7.866, 23.783], [8.361, 0.827, 20.169], [9.777, 6.117, 22.023], [1.863, 6.24, 19.685], [6.814, 9.58, 19.836], [0.522, 6.404, 18.096], [3.417, 4.364, 22.301], [2.917, 0.94, 15.984], [5.453, 2.649, 18.262], [2.004, 2.616, 21.819], [3.135, 1.027, 20.094], [2.05, 4.36, 23.776], [4.26, 8.014, 17.919], [3.419, 0.864, 22.302], [8.665, 4.365, 22.316], [10.11, 0.865, 23.836], [9.78, 2.617, 22.024], [0.756, 9.611, 23.408], [3.092, 9.671, 18.286], [8.667, 0.864, 22.313], [2.05, 0.861, 23.772], [8.325, 7.857, 20.157], [9.657, 7.864, 18.534], [2.001, 6.12, 21.823], [10.108, 7.862, 23.84], [7.252, 2.619, 21.83], [0.618, 2.669, 14.473], [1.004, 5.472, 13.447], [8.655, 8.814, 13.802], [6.369, 7.906, 16.614], [1.956, 2.791, 15.917], [3.358, 6.172, 18.181], [8.488, 6.1, 18.182], [2.947, 2.816, 18.04], [2.749, 4.497, 13.062], [7.804, 1.978, 16.025], [2.835, 9.722, 14.912], [5.942, 3.514, 14.145], [8.57, 6.221, 14.426], [0.173, 9.622, 18.198], [9.919, 7.155, 12.275], [5.862, 2.226, 15.556], [7.44, 6.126, 16.248], [5.525, 9.984, 17.703], [9.81, 4.206, 14.466], [5.744, 0.787, 19.895], [6.051, 1.524, 11.789], [9.577, 9.486, 15.408], [3.361, 3.763, 14.85], [7.979, 9.582, 18.142]]}, "structure_after_r2SCAN": {"cell_angstrom": [10.5, 10.5, 29.0], "elements": "O O O O Si O O Si Si Si O O Si O O O O Si Si O O O O O Si Si O Si O O O O O Si Si Si O Si Si Si Si O O O O O O Si O O O O O O O O O O Si Si Si O O Si O O Si O O O Si O O O O O Hf O O Hf O O O O Hf O O O O O O O Hf O Hf O Hf O O Hf O O Hf Hf Hf Hf O Hf Hf O O Hf O O Hf O O O O O O Hf Hf O Hf O O O O O Hf Hf Hf O O Hf O Hf O O Hf O O O O O O O Zr O O O Zr Zr Zr Zr O O O O Zr O Zr O O Zr O O", "tags": "101101000001100010010001011001010111111110001101100101011110111010010001211112222122122111112211122211121112211212122121211121121212222212211222111111111111111111111111", "positions_angstrom": [[7.674, 0.781, 10.062], [8.428, 9.501, 7.306], [1.202, 2.39, 9.519], [7.202, 7.05, 12.026], [6.46, 1.243, 5.83], [1.627, 3.382, 11.855], [7.334, 5.438, 5.547], [0.918, 10.482, 6.344], [5.293, 10.36, 8.074], [8.407, 6.592, 6.005], [3.147, 2.494, 5.913], [5.39, 4.331, 19.71], [6.585, 8.108, 10.983], [2.041, 4.934, 5.883], [6.105, 4.55, 7.796], [6.341, 0.931, 7.422], [5.301, 10.473, 9.681], [0.314, 2.493, 8.157], [7.405, 8.448, 8.002], [2.129, 9.757, 10.044], [0.814, 1.424, 7.066], [8.409, 8.034, 5.175], [5.873, 8.886, 7.613], [4.786, 5.264, 9.966], [0.693, 5.272, 6.751], [6.387, 0.324, 10.842], [3.433, 1.246, 11.062], [3.574, 0.929, 5.958], [9.287, 2.164, 8.55], [5.042, 2.767, 9.668], [3.861, 0.274, 7.434], [3.012, 9.727, 12.748], [2.281, 0.068, 5.446], [0.773, 9.439, 9.183], [6.514, 9.398, 16.537], [-0.111, 5.639, 11.965], [3.565, 6.103, 12.176], [1.222, 6.646, 9.5], [9.164, 1.231, 9.855], [8.473, 7.305, 13.017], [2.458, 0.009, 11.453], [7.872, 6.982, 7.497], [10.147, 10.115, 5.395], [5.003, 0.852, 5.16], [6.557, 9.538, 11.761], [0.317, 7.964, 9.626], [0.218, 3.897, 7.416], [4.58, 2.31, 11.143], [1.127, 0.818, 11.864], [9.927, 5.966, 5.98], [1.153, 6.205, 7.978], [5.072, 7.72, 10.652], [7.592, 0.254, 5.169], [0.794, 9.302, 14.811], [3.555, 4.084, 7.924], [7.918, 2.864, 13.924], [2.766, 6.947, 9.81], [4.379, 3.471, 12.254], [0.796, 2.234, 11.127], [6.264, 4.364, 6.165], [4.032, 6.502, 10.688], [10.094, 10.434, 9.621], [0.666, 5.544, 10.551], [4.898, 4.13, 8.837], [9.672, 2.13, 11.106], [6.743, 2.852, 5.715], [3.355, 4.049, 6.298], [0.298, 4.362, 16.087], [0.94, 9.397, 7.548], [4.732, 4.597, 5.609], [8.635, 9.6, 5.697], [7.455, 8.341, 9.626], [4.123, 9.556, 21.67], [0.223, 0.816, 19.669], [0.233, 7.856, 19.71], [5.54, 5.604, 17.504], [9.572, 4.5, 17.738], [6.892, 0.81, 23.43], [1.594, 9.554, 21.464], [0.352, 2.556, 23.052], [6.892, 7.812, 23.441], [5.885, 5.123, 14.607], [6.892, 4.305, 23.436], [4.449, 4.31, 23.478], [3.78, 0.937, 17.914], [4.449, 7.804, 23.481], [4.128, 2.558, 21.665], [7.069, 10.335, 15.382], [7.636, 2.097, 17.742], [7.935, 4.223, 19.65], [2.761, 7.812, 19.793], [8.833, 7.885, 16.203], [5.597, 2.557, 23.058], [9.371, 9.556, 21.673], [4.047, 4.341, 18.199], [5.459, 7.827, 19.086], [6.503, 2.531, 19.37], [4.45, 0.809, 23.481], [6.843, 6.065, 21.48], [5.596, 9.556, 23.062], [9.284, 0.854, 16.073], [8.225, 4.152, 16.086], [9.276, 0.811, 18.216], [0.347, 6.057, 23.054], [1.264, 2.626, 19.402], [1.345, 9.54, 19.384], [9.286, 4.527, 12.27], [3.009, 7.806, 21.949], [5.592, 6.057, 23.062], [0.262, 4.406, 19.473], [-0.156, 2.512, 17.856], [8.256, 7.808, 21.963], [2.756, 4.329, 19.821], [6.842, 9.558, 21.476], [6.636, 5.958, 19.315], [4.126, 6.058, 21.662], [9.704, 4.31, 23.483], [3.473, 8.187, 15.709], [1.645, 7.81, 23.428], [7.95, 0.742, 19.845], [9.372, 6.06, 21.668], [1.454, 6.161, 19.352], [6.428, 9.58, 19.485], [0.062, 6.282, 17.825], [3.012, 4.308, 21.946], [2.769, 0.896, 15.935], [5.041, 2.589, 17.846], [1.599, 2.559, 21.464], [2.726, 0.941, 19.683], [1.646, 4.303, 23.421], [3.927, 7.851, 17.628], [3.014, 0.807, 21.947], [8.26, 4.309, 21.961], [9.705, 0.808, 23.481], [9.375, 2.56, 21.669], [0.351, 9.554, 23.054], [2.758, 9.521, 17.939], [8.262, 0.808, 21.958], [1.645, 0.804, 23.418], [7.938, 7.803, 19.825], [9.276, 7.805, 18.221], [1.596, 6.063, 21.468], [9.703, 7.805, 23.485], [6.848, 2.562, 21.475], [0.297, 2.563, 14.258], [0.812, 5.457, 13.343], [8.54, 8.804, 13.572], [6.108, 7.869, 16.245], [1.553, 2.739, 15.749], [2.905, 6.089, 17.84], [8.04, 6.078, 17.842], [2.522, 2.795, 17.752], [2.62, 4.58, 13.04], [7.52, 1.922, 15.72], [2.663, 9.672, 14.767], [5.991, 3.463, 13.629], [8.395, 6.188, 14.225], [-0.178, 9.564, 17.854], [9.792, 7.126, 12.103], [5.654, 2.235, 15.038], [7.091, 6.077, 15.889], [5.186, 9.952, 17.313], [9.585, 4.152, 14.276], [5.348, 0.75, 19.53], [5.905, 1.576, 11.787], [9.389, 9.474, 15.206], [2.928, 3.815, 14.85], [7.627, 9.544, 17.809]]}, "run_times": ["melt and quench of 2 cells with the learned potential PET-MAD, 64 runs (168 atoms): 2,068 to 5,684 s each on 4 vCPUs (AMD EPYC, Intel Xeon).", "r²SCAN relaxation, 127 runs (168 atoms): 86 to 1,013 s each on 16 vCPUs (AMD EPYC, Intel Xeon).", "HSE06 single point, 4 runs (168 atoms): 453 to 601 s each on 16 vCPUs (AMD EPYC)."]}